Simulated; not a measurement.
{"formula": "CsLiSiAs2", "space_group": "Cmme", "property": "refractive index and optical absorption", "method": {"name": "r²SCAN+rVV10 by independent particles, moved to HSE06's gap, without excitons, local fields, phonons or spin–orbit coupling", "program": "dft", "known_error": "In our tests on 54 crystals with direct gaps over 1.2 eV, it missed the refractive index measured below the gap by 3% on average, while Abbe numbers were about a quarter too high, and absorption near the edge was often only half the measured."}, "notes": ["The onsets share the error of HSE06's gap. In our tests on 150 semiconductors to which it gave 1 to 4 eV, HSE06 missed the measured gap by 0.3 eV on average, and was up to about 1 eV too narrow in ionic ones.", "The remaining notes are on the crystal's structure and ground state.", "The gap in r²SCAN+rVV10 is typically 20 to 30% too narrow, by our tests."], "caution": "Some of these results are doubtful; see the notes after them.", "structure": {"cell": {"a": 6.131, "b": 14.452, "c": 6.384}, "sites": [["Cs", "4g", 0, 0.25, 0.2365], ["Li", "4c", 0, 0, 0], ["Si", "4b", 0.25, 0, 0.5], ["As", "8m", 0, 0.0951, 0.6861]], "relaxed_in": "r²SCAN+rVV10", "starting_structure": "a calculated one from the Alexandria database"}, "values": {"refractive_index_at_long_wavelengths": 2.57, "electronic_permittivity": 6.6, "refractive_index_at_589_nm": 2.97, "refractive_index_at_589_nm_by_polarisation": {"along a": 3.25, "along b": 2.69, "along c": 2.94}, "birefringence_at_long_wavelengths": 0.35, "birefringence_at_589_nm": 0.562, "abbe_number": null, "onset_of_direct_absorption_at_1_per_μm_eV": 1.98, "onset_above_band_gap_eV": 0.48, "onset_of_direct_absorption_at_10_per_μm_eV": 2.41, "direct_absorption_at_589_nm_per_μm": 1.6, "efficiency_of_an_ideal_solar_cell_0.5_μm_thick_by_direct_absorption_percent": 21.9}, "ground_state": {"method": "r²SCAN+rVV10", "program": "dft", "energy_above_hull_meV_per_atom": 56, "magnetic_order": "none"}, "notes_on_the_results": {"notes": ["Every transition is moved up by 0.39 eV, which makes the least direct gap 1.51 eV, as in HSE06. That is also its band gap.", "The transition across r²SCAN+rVV10's least direct gap, at Γ, is weak: its Kane energy 2|p|²/m is 0.28 eV, as a mean over polarisations (0.84 along a, 0.00 along b and 0.00 along c). The first transition at that point whose mean Kane energy is 1 eV or more lies 1.19 eV higher.", "Direct absorption that is under 1 per μm, but can still matter in a thick piece, begins at the least direct gap of 1.51 eV.", "Some polarisation reaches 1 per μm at 1.57 eV, and at 2.40 eV all of them do, a spread of 0.83 eV. By axis, it is first reached at 1.57 eV along a, 2.40 eV along b and 2.07 eV along c.", "Up to 9 eV, the mean ε₂, smoothed by 0.1 eV, has peaks of 2.4 at 2.5 eV, 10 at 4.4 eV and 10 at 5.7 eV.", "Light of 589 nm lies above the direct gap, so the index there is the real part of a complex one, which we haven't tested and which can change fast with the wavelength. The mean index rises by 0.0787 from 656 to 486 nm, for an Abbe number of 25.1, which doesn't count, since the crystal absorbs at or near those wavelengths.", "Sunlight (AM1.5G) offers 28.8 mA/cm² above the band gap of 1.51 eV, of which a film 500 nm thick on a mirror, with no reflection at its front, absorbs 19.8. With only the radiative loss of a perfect absorber with that gap, a film's efficiency would be 21.9%."]}, "run_times": {"this_property": ["HSE06 single point with band energies (10 atoms, 75 k-points, bands at 6 k-points): 45 s on 16 vCPUs (Intel Xeon).", "r²SCAN+rVV10 single point with independent-particle optics (10 atoms, 72 k-points, 97 bands, k·p interpolation between the k-points): 87 s on 4 vCPUs (Intel Xeon).", "r²SCAN+rVV10 single point with independent-particle optics (10 atoms, 72 k-points, 1 k-point for the optics, 16 empty bands): 35 s on 4 vCPUs (Intel Xeon).", "Together these used 20 vCPU-minutes."]}}